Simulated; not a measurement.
{"formula": "Rb3AuBr6", "space_group": "Immm", "property": "spin–orbit splittings at the band edges", "method": {"name": "r²SCAN with spin–orbit coupling", "program": "dft", "known_error": "In our tests on 11 semiconductors with no atom heavier than tellurium, r²SCAN's split-off energies were typically 5% under the measured ones (in Carrier and Wei, arXiv:cond-mat/0403409), while its gaps are usually too narrow, and its spin splittings have had only one test against measurement (Sakano et al., arXiv:1205.3005)."}, "notes": ["The bands, and so the gap, were made self-consistent with spin–orbit coupling, with no atom moved.", "The crystal has an inversion, which with time reversal keeps every level twofold, so no band's spins are split.", "Coordinates of k are in the reciprocal axes of the conventional cell."], "caution": "The crystal's structure or ground state is in some doubt; see the notes after the results.", "structure": {"cell": {"a": 4.85, "b": 7.315, "c": 19.576}, "sites": [["Rb", "2a", 0, 0, 0], ["Rb", "4j", 0.5, 0, 0.3071], ["Au", "2c", 0.5, 0.5, 0], ["Br", "4i", 0, 0, 0.1908], ["Br", "8l", 0, 0.2365, 0.411]], "relaxed_in": "r²SCAN+rVV10", "starting_structure": "a calculated one from the Alexandria database"}, "values": {"r²SCAN_gap_without_the_coupling_eV": 0.99, "r²SCAN_gap_with_the_coupling_eV": 0.96, "valence_top_at": "zone-boundary point k = (0, 0, 1)", "conduction_bottom_at": "near k = (0, 0.54, 0.04)", "valence_spin_splitting_meV": 0, "valence_spin_splitting_coefficient_α_eV_Å": 0, "conduction_spin_splitting_meV": 0, "conduction_spin_splitting_coefficient_α_eV_Å": 0}, "ground_state": {"method": "r²SCAN+rVV10", "program": "dft", "energy_above_hull_meV_per_atom": 23, "magnetic_order": "none"}, "notes_on_the_results": {"notes": ["Without the coupling, neither edge is a threefold level that lies clear of the other bands, so no split-off energy is given.", "The remaining notes are on the crystal's structure and ground state.", "The crystal's relaxation began in space group P2_1/c with 20 atoms in the primitive cell, and ended within 0.03 Å of the higher symmetry of space group Immm.", "Learned potentials relaxed some other structures of this formula and put them higher, and DFT didn't calculate them, so one may still be lower.", "In our tests on compounds of Rh, Ir, Pd, Pt or Au with oxygen or a halogen, so narrow a gap in r²SCAN+rVV10 was typically 45 to 65% narrower than HSE06's, which may itself be too wide."]}, "run_times": {"this_property": ["r²SCAN single point, 2 runs (10 atoms): 8 s (36 k-points) and 12 s (135 k-points) on 4 vCPUs (Intel Xeon).", "r²SCAN single point with band energies, 4 runs (10 atoms, 36 k-points): from 11 s (bands at 13 k-points) to 19 s (bands at 61 k-points) on 4 vCPUs (Intel Xeon), summing to 56 s.", "r²SCAN+SOC single point with band energies (10 atoms, 36 k-points, with a search for the band edges over many further k-points): 18 s on 16 vCPUs (Intel Xeon).", "Together these used 9.9 vCPU-minutes."]}}